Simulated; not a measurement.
{"material": "amorphous Sb₄₆Sn₁₄Te₂₁S₁₉", "family": "selector and phase-change alloys", "design": {"base": "Sb", "second": "Te", "second_percent": 21, "third": "Sn", "third_percent": 14, "fourth": "S", "fourth_percent": 19}, "nominal_atomic_percent": {"S": 19.0, "Sb": 46.0, "Sn": 14.0, "Te": 21.0}, "method": "One cell of this glass, which learned potentials quenched from the melt and DFT then relaxed. One cell's values scatter about the glass's. The melts were cooled under a load, which was chosen to bring six trial glasses near their measured densities. So fast a quench leaves more disorder than a real glass has, and the composition may really crystallise or unmix. VASP then calculated the cells in r²SCAN+rVV10 at one k-point, without spin. A cell counts as relaxed if no force is over 0.15 eV/Å. A learned potential proposes how the ions follow a strain or a field, and directions in which it slides are pinned. That can leave one cell's modulus a fifth too high. The moduli are Voigt's averages, an upper bound. Neighbours are counted within 0.4 Å of the sum of their covalent radii but not across four-membered rings, and their means are over the atoms. The mean bond length averages each kind of bond's median. The formation energy is from the elements' crystals and molecules, whose runs had their own cutoff and k-meshes, with no correction. The electrons' responses are plain r²SCAN's. The spectrum is of independent electrons on a finer mesh, with the empty bands raised by HSE06's shift. Tauc's line is fitted where α is 100,000 to 400,000 per cm. The index is at 1550 nm, from that spectrum alone. The index leaves out the defects' absorption, below the Tauc gap or under 0.25 eV in r²SCAN. A nearly gapless cell's index can be a fifth from the others'.", "check_against_measurements": {"summary": "Against measurements on chalcogenide films and glasses, this method's mean error, and its root-mean-square error in a change, were: density 3% low and 4% (32 cases, and 1 with no value); Young's modulus 14% low and 20% (32 cases); index 7% high and 11% (18 cases); dielectric constant κ 4% high and 24% (8 cases, and 2 with no value); Tauc gap 22% low and 29% (27 cases). Over amorphous materials of all sorts, they were 1% high and 2% for 50 bond lengths, and 1% high and 13% for 53 coordination numbers. Between like materials the Tauc gap did no better than predicting no change. There were too few cases to judge dielectric constant κ. No formation energy or thermal conductivity was compared.", "properties": {"density": {"bar": "met", "least_change_taken_as_resolved": "10%"}, "Young's modulus": {"bar": "missed, with an error in a change of 20%, against a bar of 13% and 44% for predicting no change", "least_change_taken_as_resolved": "22%"}, "refractive index": {"bar": "missed, with an error in a change of 11%, against a bar of 3.5% and 22% for predicting no change", "least_change_taken_as_resolved": "13%"}, "mean bond length": {"bar": "missed, with an error in a change of 2.7% among films, against a bar of 2% and 22% for predicting no change", "least_change_taken_as_resolved": "4%"}, "mean coordination number": {"bar": "missed, with an error in a change of 13% (15% among films), against a bar of 10% and 69% for predicting no change", "least_change_taken_as_resolved": "17%"}}, "failed": {"Tauc gap, between like materials": "an error in a change of 29%, against a bar of 9% and 24% for predicting no change"}}, "atoms_in_the_cell": {"S": 19, "Sb": 46, "Sn": 14, "Te": 21}, "density_g_per_cm3": 5.593, "youngs_modulus_gpa": 24.652, "mean_coordination": 2.94, "mean_bond_length_angstrom": 2.814, "formation_energy_ev_per_atom": -0.069, "bulk_modulus_gpa": 17.558, "shear_modulus_gpa": 9.736, "failures": [], "structure_from_the_learned_potential": {"cubic_cell_side_angstrom": 14.493, "positions_angstrom": {"S": [[3.128, 1.494, 13.179], [6.605, 12.919, 5.978], [14.49, 14.323, 0.512], [6.655, 10.702, 3.054], [7.159, 8.87, 14.456], [10.923, 8.314, 0.24], [0.346, 7.541, 0.268], [12.877, 11.758, 5.837], [3.636, 7.474, 2.255], [5.042, 3.434, 10.833], [10.338, 11.666, 3.545], [12.875, 6.734, 3.037], [10.774, 3.795, 1.828], [1.089, 3.582, 8.188], [6.124, 6.191, 12.437], [1.098, 9.111, 3.984], [8.27, 14.255, 2.773], [13.486, 10.864, 13.487], [7.636, 5.24, 0.828]], "Sb": [[12.046, 2.692, 3.626], [7.303, 6.365, 8.631], [2.247, 8.115, 9.014], [13.919, 1.615, 11.386], [9.633, 14.123, 11.265], [1.109, 11.457, 6.535], [7.299, 1.453, 1.294], [13.167, 4.967, 5.001], [10.128, 5.726, 8.651], [4.99, 7.995, 13.743], [0.905, 13.825, 8.219], [11.096, 9.932, 12.744], [3.601, 1.71, 1.724], [12.275, 2.41, 13.805], [9.445, 11.538, 8.527], [4.286, 13.108, 10.508], [13.345, 2.886, 7.293], [14.472, 9.846, 8.586], [0.244, 6.024, 9.606], [12.735, 0.165, 9.14], [8.388, 3.805, 2.634], [7.716, 0.704, 5.969], [4.191, 13.376, 6.263], [1.45, 4.427, 4.226], [11.192, 8.345, 9.007], [3.977, 0.756, 8.474], [6.786, 6.882, 4.065], [9.178, 11.599, 14.258], [11.142, 4.795, 12.546], [10.076, 5.831, 5.81], [3.403, 9.741, 3.271], [11.658, 12.169, 10.354], [5.312, 0.572, 12.472], [7.379, 13.003, 9.923], [12.341, 3.655, 10.081], [7.288, 4.937, 6.096], [0.802, 2.21, 2.49], [4.449, 5.247, 3.475], [14.213, 12.783, 2.42], [5.026, 8.596, 5.607], [8.892, 10.103, 2.286], [12.362, 13.794, 4.495], [7.164, 9.068, 7.652], [2.727, 6.989, 6.349], [9.948, 1.933, 9.469], [9.437, 1.235, 13.7]], "Sn": [[13.032, 13.38, 13.075], [2.551, 2.608, 10.871], [6.134, 3.829, 13.528], [2.6, 13.317, 0.11], [2.677, 2.679, 6.351], [4.494, 5.854, 10.347], [12.618, 6.212, 0.53], [11.903, 9.841, 4.406], [1.52, 9.92, 12.069], [7.048, 11.066, 12.157], [13.912, 9.84, 1.358], [6.038, 13.119, 3.191], [8.828, 7.052, 13.513], [0.987, 6.907, 2.653]], "Te": [[2.256, 10.412, 0.408], [10.939, 13.615, 0.648], [8.78, 8.85, 10.982], [1.8, 5.311, 11.881], [0.238, 3.776, 0.239], [10.039, 13.909, 7.014], [2.356, 13.224, 3.217], [13.277, 7.91, 6.93], [4.634, 9.584, 11.382], [0.172, 0.706, 5.668], [3.792, 4.438, 0.8], [6.689, 1.817, 8.378], [12.957, 7.749, 11.192], [5.051, 2.255, 4.145], [4.326, 4.855, 7.242], [1.524, 12.816, 11.327], [10.367, 2.689, 5.914], [9.223, 8.703, 5.735], [3.771, 11.065, 7.813], [8.7, 3.469, 11.637], [5.644, 12.881, 14.273]]}}, "structure_relaxed_by_dft": {"cubic_cell_side_angstrom": 14.632, "positions_angstrom": {"S": [[3.311, 1.665, 13.112], [6.859, 12.439, 6.982], [0.02, 14.354, 0.781], [6.613, 11.047, 3.002], [6.834, 8.792, 0.192], [11.418, 8.659, 0.657], [0.515, 7.651, 0.272], [12.77, 11.768, 5.924], [3.68, 7.73, 2.278], [5.269, 3.562, 10.782], [10.149, 11.743, 3.715], [13.141, 6.848, 3.014], [10.814, 4.218, 1.63], [0.843, 3.322, 8.086], [6.252, 6.307, 12.511], [1.151, 9.193, 4.092], [8.305, 14.468, 2.674], [13.544, 11.016, 13.692], [7.452, 5.311, 0.876]], "Sb": [[12.103, 2.788, 3.202], [7.328, 6.13, 8.743], [2.228, 8.31, 9.099], [14.287, 1.939, 11.123], [9.592, 14.366, 11.616], [0.961, 11.511, 6.561], [7.606, 1.562, 1.118], [13.246, 4.902, 4.857], [10.186, 5.577, 8.638], [4.812, 7.915, 13.825], [0.773, 13.919, 8.167], [11.293, 9.996, 13.171], [3.724, 1.984, 1.653], [12.874, 2.514, 13.608], [9.735, 11.815, 8.752], [4.376, 13.279, 10.508], [13.281, 2.734, 7.122], [14.485, 9.873, 8.641], [0.244, 6.146, 9.653], [12.859, 0.19, 9.302], [8.512, 3.908, 2.594], [7.666, 0.01, 6.193], [4.65, 13.154, 6.146], [1.474, 4.611, 4.268], [11.216, 8.278, 8.923], [4.04, 0.555, 8.28], [6.774, 7.04, 4.242], [9.322, 11.885, 14.371], [11.53, 4.96, 12.478], [10.018, 5.55, 5.77], [3.531, 9.81, 3.593], [11.714, 12.518, 10.801], [5.452, 0.623, 12.445], [7.49, 12.894, 10.225], [12.446, 3.843, 9.949], [7.194, 4.911, 6.134], [0.984, 2.375, 2.541], [4.497, 5.456, 3.462], [14.578, 12.732, 2.646], [5.009, 8.655, 5.894], [8.815, 10.327, 2.212], [12.391, 13.714, 4.445], [7.313, 8.971, 8.342], [2.639, 7.075, 6.477], [9.972, 2.071, 9.751], [9.959, 1.386, 14.027]], "Sn": [[13.185, 13.613, 13.434], [2.823, 2.632, 10.724], [6.002, 3.872, 13.467], [2.609, 13.582, 0.098], [2.599, 2.649, 6.333], [4.569, 5.954, 10.303], [12.825, 6.406, 0.478], [11.645, 9.875, 4.565], [1.739, 10.158, 12.269], [7.254, 10.872, 12.362], [13.988, 9.82, 1.371], [5.978, 13.452, 2.673], [8.499, 7.04, 13.855], [1.087, 7.086, 2.667]], "Te": [[2.29, 10.681, 0.438], [11.154, 13.754, 0.898], [8.773, 8.7, 10.9], [1.924, 5.28, 11.821], [0.424, 3.884, 0.18], [10.255, 14.21, 7.29], [2.491, 13.633, 3.361], [13.381, 7.872, 7.0], [4.696, 9.66, 11.494], [14.619, 0.571, 5.668], [3.763, 4.734, 0.74], [6.706, 1.637, 8.351], [13.108, 7.677, 11.311], [5.214, 2.582, 3.986], [4.126, 4.872, 7.451], [1.644, 13.038, 11.534], [10.208, 2.585, 5.302], [9.387, 8.705, 6.365], [3.553, 11.108, 7.813], [8.894, 3.552, 12.019], [5.631, 13.041, 14.226]]}}, "run_times": ["melt and quench on a learned NEP in LAMMPS, and an anneal on PET-MAD-S 1.6, 6 runs (100 atoms): 900 to 1,447 s each on 4 vCPUs (AMD EPYC).", "r²SCAN+rVV10 relaxation in VASP, 6 runs (100 atoms): 1,004 to 1,745 s each on 16 vCPUs (AMD EPYC, Intel Xeon).", "r²SCAN response to a field in VASP (100 atoms): 16,000 s on 16 vCPUs (AMD EPYC).", "r²SCAN+rVV10 elastic constants in VASP, 6 runs (100 atoms): 891 to 1,896 s each on 16 vCPUs (AMD EPYC, Intel Xeon).", "HSE06 levels in VASP, 4 runs (100 atoms): 166 to 231 s each on 16 vCPUs (AMD EPYC).", "r²SCAN optical spectrum in VASP, 4 runs (100 atoms): 451 to 768 s each on 16 vCPUs (AMD EPYC).", "r²SCAN response to a field in VASP, with no result, 3 runs: 176 to 15,445 s each on 16 vCPUs (AMD EPYC)."]}